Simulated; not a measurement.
{"formula": "Pd2Pt8Zn", "space_group": "C2/m", "property": "electric field gradients and quadrupole couplings", "method": {"name": "r²SCAN", "program": "our DFT code", "known_error": "In our tests on 74 crystals, 83 quadrupole couplings of various elements lay typically 10% from the measured ones, and within 25% four times in five, though small ones can be far off."}, "notes": ["The gradients are for atoms at rest. Vzz is the tensor's principal value of largest size. A coupling is the size of eQVzz/h, for the isotope's tabulated quadrupole moment Q (Stone, IAEA, INDC(NDS)-0833, 2021). A site's number counts its element's sites in the structure's order. The gradients are calculated with harder PAW data than usual, which can change the gradients at elements other than Pt by about a tenth.", "Spin–orbit coupling is left out, which can move the gradients at and beside Pt. In our tests it moved some heavy elements' by next to nothing, and Bi's in Bi₂Se₃ by over half."], "caution": "Some of these results are doubtful; see the notes after them.", "values": {"sites": {"Pd": {"Vzz_1e21_V_per_m2": 0.97, "asymmetry": 0.21, "isotope": "105Pd", "quadrupole_coupling_size_MHz": 15.4, "highest_NQR_line_MHz": 4.59}, "Zn": {"Vzz_1e21_V_per_m2": -1.1, "asymmetry": 0.06, "isotope": "67Zn", "quadrupole_coupling_size_MHz": 3.23, "highest_NQR_line_MHz": 0.97}}}, "structure": {"cell": {"a": 14.165, "b": 3.898, "c": 6.207, "beta": 105.3}, "sites": [["Pd", "4i", 0.2762, 0, 0.3669], ["Pt", "4i", 0.0901, 0, 0.4409], ["Pt", "4i", 0.1802, 0, 0.9122], ["Pt", "4i", 0.3668, 0, 0.8249], ["Pt", "4i", 0.4549, 0, 0.2731], ["Zn", "2a", 0, 0, 0]], "relaxed_in": "r²SCAN", "starting_structure": "a calculated one from the Alexandria database"}, "ground_state": {"method": "r²SCAN", "program": "our DFT code", "energy_above_hull_meV_per_atom": 9, "magnetic_order": "none"}, "notes_on_the_results": {"notes": ["At Pt1, a coarser mesh of k-points changes the gradient by 6%.", "At Pt2, a coarser mesh of k-points changes the gradient by 16%.", "At Pt4, a coarser mesh of k-points changes the gradient by 5%.", "By Löwdin's projections, Pt1's d orbitals hold 9.00 electrons, and dxy + dx²−y² − (dxz + dyz)/2 − dz² is −0.09, with z along the axis of Vzz; Pt2's d orbitals hold 8.99 electrons, and dxy + dx²−y² − (dxz + dyz)/2 − dz² is +0.08, with z along the axis of Vzz; Pt4's d orbitals hold 8.99 electrons, and dxy + dx²−y² − (dxz + dyz)/2 − dz² is +0.08, with z along the axis of Vzz. These counts move charge from anions to cations, so they compare only between sites with like neighbours, and to about 0.03 electron. A positive imbalance makes Vzz more positive, but uneven p orbitals, which aren't counted, often outweigh it.", "The gradient at Pd, Pt1, Pt2, Pt3 and Pt4 is what is left of large parts that cancel. In our repeats of gradients over 0.3 × 10²¹ V/m² that passed our other checks, our DFT code's and VASP's sizes differed by over a quarter at 3 of 36 sites of Pd and 12 of 55 of Pt.", "At Pd and Zn, a coarser mesh of k-points may change the gradient by up to a quarter, or by 0.04 × 10²¹ V/m² where it is small.", "Where the asymmetry is near 1, Vzz's sign and axis say little."]}, "run_times": {"this_property": ["Our DFT code, r²SCAN single point with electric field gradients, 2 runs (11 atoms, 800 eV cutoff): 63 s (600 k-points) and 2.1 min (1,250 k-points) on 16 vCPUs (Intel Xeon).", "Our DFT code, r²SCAN single point (11 atoms, 600 k-points): 43 s on 16 vCPUs (Intel Xeon).", "Together these used 63 vCPU-minutes."]}}